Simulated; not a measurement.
{"material": "TaPd₂ on AlGaN₂(000-1)", "family": "contacts to nitride semiconductors", "design": {"semiconductor": "AlGaN2", "face": "(000-1)", "contact": "TaPd2"}, "name": "TaPd₂ on AlGaN₂(000-1)", "semiconductor": "AlGaN2", "semiconductor_face": "(000-1)", "contact": "TaPd2", "contact_structure": "relaxed from COD 1523675", "contact_space_group": "Immm", "spin": "none, so any magnetic order is left out", "terminating_element": null, "segregated_element": null, "method": "Periodic cells of alternating semiconductor and contact, each with two interfaces and its own orientation of the contact, which takes the strain. The learned potential PET-MAD chose each cell's endings and arrangement. Our DFT code then relaxed all but the semiconductor's middle in r²SCAN (PAW, 480 eV). A barrier joins r²SCAN's Fermi level to the bulk's HSE06 band edges through the electrostatic potential in that middle, with spin–orbit coupling in the valence edge. It is the named face's, and the interface energy is the mean of that face's and the opposite one's. The interface energy is against the bulk semiconductor and the strained contact, whose strain energy is the learned potential's, at the chemical potentials given, which are in the middle of any range that is left free, and against the pure element for any added atoms. That with no reservoir has each cell at the potentials that favour it least, of those that the two crystals allow with the difference between the two mixed elements held as given. A relaxation has settled once its forces are under 0.12 eV/Å and the next step promises under 0.03 eV, or once they are under 0.35 eV/Å and two steps have gained under 0.03 eV.", "check_against_measurements": {"summary": "This method failed its comparison with measurements on such contacts. Against published electron barriers of 13 contacts on GaN and AlN, it was 1.16 eV off (root mean square), though studies of n-type and p-type layers differ by more than that among themselves. Within one study, the difference between two contacts was 1.00 eV off, which is worse than the 0.42 eV of predicting none. AlGaN₂, BN, most compounds and interface energies are unchecked. That comparison came before the search was made to favour stoichiometric faces, and a rerun of most of its cases was still worse than predicting none. The calculated gaps of GaN and AlN are 3.15 and 5.61 eV, against a measured 3.43 (Liu et al., MRS Proceedings) and 6.02 (Physical Review B 82, 075208, 2010). So these values are this method's, and aren't known to be a real contact's.", "properties": {}}, "notes": ["across this face the ordered alloy is a stack of pure planes, and each face is tried with only three of its four endings, so which parent compound's layer the contact meets, and a surplus of up to a plane, needn't be a preference", "on this polar face the barrier is rough, as the potential's slope in the semiconductor's middle is followed in a straight line to the face", "every interface is clean and at 0 K; the search lets the outer 3 to 4 Å of each crystal mix, which for a reactive metal can take up most or all of the contact, as that may be only 11 Å thick", "the search is short and can miss the lowest arrangement, and the barriers have no image lowering or band bending", "the k-mesh is shifted to leave out the zone's centre, so states at a band's very edge aren't sampled; a negative barrier means that the Fermi level lies in the band, and its size is rough", "VASP supplied the band edges' small steps from the k-mesh to the true extrema, and the spin–orbit shift", "the two mixed elements' chemical potentials differ as the energies of formation of AlN and GaN do, or as nearly as the contact allows", "in choosing the cells, any more or less N than a stoichiometric face has was priced at whichever end of the semiconductor's range of chemical potentials favours it least", "AlGaN₂ is an ordered crystal, which stands for the alloy with equal parts", "the search could add or remove outer atoms, so the element that meets the contact needn't be the one that usually ends this face"], "caution": "Some of these results are doubtful; see the notes after them.", "electron_barrier_eV": 2.12, "hole_barrier_eV": 2.06, "hse06_band_gap_eV": 4.18, "interface_energy_J_per_m2": 1.78, "interface_energy_with_no_reservoir_J_per_m2": 1.94, "values_are": "means over the cells", "cells_without_a_result": 0, "barrier_standard_error_eV": 0.36, "barrier_standard_error_is": "from these cells' scatter", "chemical_potentials_against_the_elements_eV": {"Al": -2.6, "Ga": -0.65, "N": -0.65, "Ta": -0.7, "Pd": -0.35}, "cells": [{"contact_face": "(013)", "contact_strains_percent": [1.1, -3.7], "area_angstrom2": 60.0, "formula": "Al33Ga30N63Pd36Ta18", "electron_barrier_eV": 1.89, "hole_barrier_eV": 2.29, "interface_energy_J_per_m2": 1.77, "rough_electron_barrier_at_the_opposite_face_eV": 0.93, "k_mesh": [4, 4, 1], "largest_force_eV_per_angstrom": 0.081, "relaxation_settled": true, "thickest_mixed_layer_angstrom": 2.6, "contact_atoms": 54, "contact_atoms_over_3.6_angstrom_from_the_semiconductors": 31, "structure_from_the_learned_potential": {"lattice_angstrom": [[6.291, 5.448, 0.0], [-7.864, 2.724, 0.0], [0.496, 3.115, 37.027]], "species": ["Ta", "Ta", "Pd", "Pd", "Ta", "Pd", "Pd", "Pd", "Pd", "Pd", "Ta", "Pd", "Ga", "Ga", "Pd", "Pd", "Pd", "Pd", "Ta", "Ta", "Al", "Al", "N", "N", "N", "N", "N", "N", "N", "Al", "Al", "Al", "Ga", "N", "N", "Ga", "Ga", "N", "Ga", "N", "N", "N", "N", "Ga", "Ga", "Ga", "Al", "Al", "Al", "Al", "Al", "Al", "Al", "N", "N", "N", "N", "N", "N", "N", "Ga", "Ga", "Ga", "Ga", "Ga", "Ga", "Ga", "N", "N", "N", "N", "N", "N", "N", "Al", "Al", "Al", "Al", "Al", "Al", "Al", "N", "N", "N", "N", "N", "N", "N", "Ga", "Ga", "Ga", "Ga", "Ga", "Ga", "Ga", "N", "N", "N", "N", "N", "N", "N", "Al", "Al", "Al", "Al", "Al", "Al", "Al", "N", "N", "N", "N", "N", "N", "N", "Ga", "Ga", "Ga", "Ga", "Ga", "Ga", "Ga", "N", "N", "N", "N", "N", "N", "N", "Al", "Al", "Al", "Al", "Al", "Al", "Al", "N", "N", "N", "N", "N", "N", "N", "Ta", "Pd", "Ta", "Ta", "Pd", "Pd", "Pd", "Pd", "Pd", "Pd", "Pd", "Pd", "Pd", "Pd", "Pd", "Ta", "Ta", "Ta", "Pd", "Pd", "Pd", "Ta", "Ta", "Ta", "Pd", "Pd", "Pd", "Pd", "Pd", "Pd", "Ta", "Ta", "Ta", "Pd", "Pd", "Pd"], "cartesian_positions_angstrom": [[-2.024, 1.954, -15.419], [-4.691, 2.882, -15.403], [2.58, 2.828, -15.329], [0.025, 3.706, -15.242], [0.55, 0.95, -15.281], [2.149, 5.641, -15.274], [-0.503, 6.452, -15.336], [4.73, 4.651, -15.347], [-2.601, 4.605, -15.347], [1.718, 4.247, -12.805], [4.156, 2.958, -13.263], [-0.433, 2.089, -12.895], [3.88, 5.786, -13.138], [0.873, 6.736, -13.143], [2.179, 1.279, -12.885], [-1.2, 4.716, -12.867], [-3.217, 2.784, -12.944], [6.244, 4.735, -12.923], [0.038, 5.395, -10.675], [-3.146, 5.429, -10.575], [-4.743, 2.758, -10.657], [-0.0, 0.126, -10.623], [3.116, 3.623, -9.854], [-1.608, 0.896, -9.96], [0.001, 3.593, -9.888], [1.599, 6.384, -9.924], [-6.287, 3.644, -9.932], [-1.512, 6.413, -9.892], [-3.148, 3.561, -9.898], [3.124, 5.399, -10.593], [1.572, 2.698, -10.694], [-1.596, 2.682, -10.676], [-6.292, 3.638, -7.961], [3.15, 5.454, -7.291], [1.57, 2.714, -7.274], [-1.563, 6.37, -7.859], [1.583, 6.367, -7.904], [-1.571, 2.711, -7.292], [-3.143, 3.617, -7.895], [-3.138, 5.443, -7.286], [0.011, 5.446, -7.291], [-4.728, 2.729, -7.29], [-1.577, 8.189, -7.297], [-1.578, 0.907, -7.974], [0.004, 3.617, -7.889], [3.136, 3.628, -7.874], [-4.722, 2.726, -5.371], [-3.142, 5.446, -5.364], [-1.572, 2.717, -5.372], [0.007, 5.447, -5.366], [0.0, 0.008, -5.378], [1.572, 2.718, -5.365], [3.151, 5.452, -5.373], [-6.292, 3.63, -4.818], [3.146, 3.632, -4.826], [-3.145, 3.63, -4.825], [-1.569, 6.358, -4.83], [-1.571, 0.906, -4.819], [-0.002, 3.631, -4.824], [1.576, 6.356, -4.825], [-6.291, 3.632, -2.846], [3.145, 3.632, -2.846], [-3.145, 3.632, -2.846], [-1.573, 6.356, -2.846], [-1.573, 0.908, -2.846], [0.0, 3.632, -2.846], [1.573, 6.356, -2.846], [-4.718, 2.724, -2.178], [-3.145, 5.448, -2.178], [-1.573, 2.724, -2.178], [0.0, 5.448, -2.178], [0.0, 0.0, -2.178], [1.573, 2.724, -2.178], [3.145, 5.448, -2.178], [-4.718, 2.724, -0.286], [-3.145, 5.448, -0.286], [-1.573, 2.724, -0.286], [0.0, 5.448, -0.286], [0.0, 0.0, -0.286], [1.573, 2.724, -0.286], [3.145, 5.448, -0.286], [-6.291, 3.632, 0.286], [3.145, 3.632, 0.286], [-3.145, 3.632, 0.286], [-1.573, 6.356, 0.286], [-1.573, 0.908, 0.286], [0.0, 3.632, 0.286], [1.573, 6.356, 0.286], [-6.291, 3.632, 2.252], [3.145, 3.632, 2.252], [-3.145, 3.632, 2.252], [-1.573, 6.356, 2.252], [-1.573, 0.908, 2.252], [0.0, 3.632, 2.252], [1.573, 6.356, 2.252], [-4.718, 2.724, 2.919], [-3.145, 5.448, 2.919], [-1.573, 2.724, 2.919], [0.0, 5.448, 2.919], [0.0, 0.0, 2.919], [1.573, 2.724, 2.919], [3.145, 5.448, 2.919], [-4.715, 2.731, 4.809], [-3.144, 5.445, 4.807], [-1.57, 2.728, 4.81], [-0.003, 5.443, 4.808], [0.006, 0.003, 4.807], [1.57, 2.723, 4.81], [3.146, 5.447, 4.805], [-6.288, 3.635, 5.405], [3.146, 3.627, 5.384], [-3.142, 3.633, 5.405], [-1.575, 6.358, 5.388], [-1.57, 0.908, 5.378], [0.001, 3.629, 5.409], [1.568, 6.358, 5.371], [1.55, 6.37, 7.308], [-1.566, 0.918, 7.32], [3.147, 3.616, 7.331], [-1.582, 6.367, 7.337], [-6.279, 3.645, 7.372], [0.003, 3.615, 7.378], [-3.135, 3.626, 7.374], [3.132, 5.454, 7.944], [-0.011, 5.457, 8.002], [-0.008, 0.011, 8.017], [-4.714, 2.71, 8.028], [-3.141, 5.459, 8.038], [-1.573, 2.698, 8.052], [1.597, 2.736, 8.068], [3.101, 5.466, 9.77], [-0.02, 5.406, 9.868], [0.032, 0.044, 9.893], [-4.708, 2.735, 9.923], [-3.127, 5.437, 9.926], [-1.59, 2.703, 9.966], [1.593, 2.731, 9.986], [-0.02, 3.621, 10.405], [-3.146, 3.639, 10.452], [-6.268, 3.626, 10.457], [1.557, 6.3, 10.495], [-1.54, 6.408, 10.517], [-1.632, 0.796, 10.551], [3.227, 3.742, 10.556], [4.192, 4.86, 12.257], [-0.394, 3.958, 12.514], [1.588, 5.813, 12.499], [-1.18, 6.537, 12.537], [-5.375, 3.005, 12.59], [0.011, 1.214, 12.601], [-3.157, 4.701, 12.601], [-2.597, 2.124, 12.622], [2.181, 3.07, 12.618], [3.178, 5.978, 14.77], [-1.554, 5.043, 14.824], [5.779, 5.091, 14.794], [0.535, 6.906, 14.814], [3.719, 3.248, 14.851], [1.067, 4.179, 14.864], [-1.029, 2.373, 14.851], [1.587, 1.49, 14.855], [-3.683, 3.244, 14.863], [0.532, 2.648, 17.121], [-2.091, 3.556, 17.121], [-4.711, 4.459, 17.133], [-2.613, 6.283, 17.11], [2.631, 4.461, 17.114], [0.003, 5.366, 17.103], [-4.191, 1.715, 17.125], [-6.809, 2.639, 17.117], [-1.572, 0.824, 17.115], [1.553, 5.644, 19.416], [-1.036, 6.568, 19.38], [4.19, 4.76, 19.392], [-0.008, 1.104, 19.384], [-2.633, 2.019, 19.406], [-5.243, 2.902, 19.438], [-3.148, 4.739, 19.41], [2.09, 2.916, 19.419], [-0.523, 3.823, 19.41]]}, "structure_relaxed_in_r2scan": {"lattice_angstrom": [[6.291, 5.448, 0.0], [-7.864, 2.724, 0.0], [0.694, 3.123, 37.002]], "species": ["Ta", "Ta", "Pd", "Pd", "Ta", "Pd", "Pd", "Pd", "Pd", "Pd", "Ta", "Pd", "Ga", "Ga", "Pd", "Pd", "Pd", "Pd", "Ta", "Ta", "Al", "Al", "N", "N", "N", "N", "N", "N", "N", "Al", "Al", "Al", "Ga", "N", "N", "Ga", "Ga", "N", "Ga", "N", "N", "N", "N", "Ga", "Ga", "Ga", "Al", "Al", "Al", "Al", "Al", "Al", "Al", "N", "N", "N", "N", "N", "N", "N", "Ga", "Ga", "Ga", "Ga", "Ga", "Ga", "Ga", "N", "N", "N", "N", "N", "N", "N", "Al", "Al", "Al", "Al", "Al", "Al", "Al", "N", "N", "N", "N", "N", "N", "N", "Ga", "Ga", "Ga", "Ga", "Ga", "Ga", "Ga", "N", "N", "N", "N", "N", "N", "N", "Al", "Al", "Al", "Al", "Al", "Al", "Al", "N", "N", "N", "N", "N", "N", "N", "Ga", "Ga", "Ga", "Ga", "Ga", "Ga", "Ga", "N", "N", "N", "N", "N", "N", "N", "Al", "Al", "Al", "Al", "Al", "Al", "Al", "N", "N", "N", "N", "N", "N", "N", "Ta", "Pd", "Ta", "Ta", "Pd", "Pd", "Pd", "Pd", "Pd", "Pd", "Pd", "Pd", "Pd", "Pd", "Pd", "Ta", "Ta", "Ta", "Pd", "Pd", "Pd", "Ta", "Ta", "Ta", "Pd", "Pd", "Pd", "Pd", "Pd", "Pd", "Ta", "Ta", "Ta", "Pd", "Pd", "Pd"], "cartesian_positions_angstrom": [[-2.206, 1.939, -15.411], [-4.877, 2.872, -15.383], [2.373, 2.801, -15.272], [-0.182, 3.702, -15.23], [0.353, 0.948, -15.27], [1.986, 5.639, -15.225], [-0.683, 6.428, -15.323], [4.553, 4.601, -15.315], [-2.806, 4.588, -15.266], [1.536, 4.188, -12.813], [3.945, 2.911, -13.149], [-0.637, 2.044, -12.934], [3.686, 5.749, -13.143], [0.67, 6.682, -13.139], [1.949, 1.153, -12.928], [-1.362, 4.67, -12.777], [-3.397, 2.808, -12.978], [6.047, 4.677, -12.896], [0.047, 5.354, -10.711], [-3.081, 5.419, -10.561], [-4.71, 2.763, -10.676], [0.037, 0.15, -10.654], [3.16, 3.651, -9.864], [-1.574, 0.914, -9.944], [0.03, 3.572, -9.878], [1.626, 6.396, -9.958], [-6.25, 3.667, -9.935], [-1.463, 6.433, -9.877], [-3.138, 3.56, -9.847], [3.17, 5.416, -10.612], [1.64, 2.72, -10.716], [-1.595, 2.7, -10.674], [-6.266, 3.648, -7.986], [3.166, 5.463, -7.292], [1.598, 2.723, -7.27], [-1.531, 6.38, -7.881], [1.602, 6.372, -7.959], [-1.546, 2.717, -7.271], [-3.124, 3.617, -7.893], [-3.111, 5.453, -7.273], [0.038, 5.449, -7.283], [-4.711, 2.725, -7.28], [-1.551, 8.197, -7.288], [-1.553, 0.917, -7.99], [0.025, 3.619, -7.91], [3.164, 3.638, -7.901], [-4.712, 2.725, -5.381], [-3.128, 5.451, -5.37], [-1.558, 2.721, -5.376], [0.022, 5.45, -5.377], [0.014, 0.013, -5.387], [1.588, 2.723, -5.375], [3.161, 5.457, -5.387], [-6.279, 3.635, -4.809], [3.16, 3.638, -4.817], [-3.135, 3.632, -4.816], [-1.554, 6.363, -4.819], [-1.56, 0.909, -4.81], [0.013, 3.634, -4.813], [1.588, 6.359, -4.812], [-6.291, 3.632, -2.846], [3.145, 3.632, -2.846], [-3.145, 3.632, -2.846], [-1.573, 6.356, -2.846], [-1.573, 0.908, -2.846], [0.0, 3.632, -2.846], [1.573, 6.356, -2.846], [-4.718, 2.724, -2.178], [-3.145, 5.448, -2.178], [-1.573, 2.724, -2.178], [0.0, 5.448, -2.178], [0.0, 0.0, -2.178], [1.573, 2.724, -2.178], [3.145, 5.448, -2.178], [-4.718, 2.724, -0.286], [-3.145, 5.448, -0.286], [-1.573, 2.724, -0.286], [0.0, 5.448, -0.286], [0.0, 0.0, -0.286], [1.573, 2.724, -0.286], [3.145, 5.448, -0.286], [-6.291, 3.632, 0.286], [3.145, 3.632, 0.286], [-3.145, 3.632, 0.286], [-1.573, 6.356, 0.286], [-1.573, 0.908, 0.286], [0.0, 3.632, 0.286], [1.573, 6.356, 0.286], [-6.291, 3.632, 2.252], [3.145, 3.632, 2.252], [-3.145, 3.632, 2.252], [-1.573, 6.356, 2.252], [-1.573, 0.908, 2.252], [0.0, 3.632, 2.252], [1.573, 6.356, 2.252], [-4.718, 2.724, 2.919], [-3.145, 5.448, 2.919], [-1.573, 2.724, 2.919], [0.0, 5.448, 2.919], [0.0, 0.0, 2.919], [1.573, 2.724, 2.919], [3.145, 5.448, 2.919], [-4.716, 2.729, 4.816], [-3.143, 5.442, 4.814], [-1.569, 2.726, 4.818], [-0.002, 5.441, 4.814], [0.007, 0.0, 4.813], [1.571, 2.72, 4.818], [3.147, 5.444, 4.812], [-6.287, 3.633, 5.398], [3.148, 3.625, 5.377], [-3.14, 3.631, 5.398], [-1.573, 6.356, 5.38], [-1.568, 0.907, 5.368], [0.003, 3.628, 5.403], [1.569, 6.356, 5.361], [1.55, 6.364, 7.307], [-1.561, 0.911, 7.32], [3.15, 3.61, 7.335], [-1.577, 6.361, 7.338], [-6.276, 3.638, 7.378], [0.008, 3.616, 7.386], [-3.131, 3.621, 7.378], [3.135, 5.45, 7.92], [-0.008, 5.457, 7.997], [-0.004, 0.002, 8.004], [-4.708, 2.702, 8.012], [-3.136, 5.454, 8.023], [-1.566, 2.693, 8.031], [1.599, 2.728, 8.05], [3.097, 5.47, 9.758], [-0.021, 5.412, 9.885], [0.03, 0.036, 9.894], [-4.705, 2.722, 9.926], [-3.13, 5.432, 9.925], [-1.584, 2.696, 9.958], [1.597, 2.729, 9.987], [-0.016, 3.624, 10.382], [-3.14, 3.628, 10.429], [-6.264, 3.617, 10.435], [1.564, 6.291, 10.492], [-1.548, 6.404, 10.522], [-1.629, 0.796, 10.514], [3.223, 3.744, 10.512], [4.165, 4.868, 12.23], [-0.396, 3.978, 12.505], [1.567, 5.816, 12.53], [-1.232, 6.52, 12.578], [-5.444, 3.001, 12.552], [-0.036, 1.238, 12.624], [-3.167, 4.695, 12.581], [-2.661, 2.137, 12.606], [2.193, 3.082, 12.627], [3.164, 5.975, 14.743], [-1.572, 5.049, 14.832], [5.78, 5.098, 14.804], [0.522, 6.909, 14.801], [3.7, 3.258, 14.867], [1.054, 4.177, 14.873], [-1.07, 2.375, 14.852], [1.559, 1.494, 14.84], [-3.704, 3.261, 14.84], [0.523, 2.644, 17.126], [-2.096, 3.554, 17.126], [-4.716, 4.458, 17.13], [-2.617, 6.281, 17.127], [2.622, 4.45, 17.13], [0.002, 5.365, 17.125], [-4.203, 1.715, 17.111], [-6.823, 2.634, 17.11], [-1.589, 0.818, 17.114], [1.568, 5.663, 19.421], [-1.022, 6.58, 19.412], [4.194, 4.767, 19.413], [0.007, 1.103, 19.367], [-2.628, 2.024, 19.408], [-5.231, 2.922, 19.422], [-3.138, 4.745, 19.419], [2.094, 2.925, 19.417], [-0.528, 3.816, 19.413]]}}, {"contact_face": "(110)", "contact_strains_percent": [0.2, -1.5], "area_angstrom2": 60.0, "formula": "Al33Ga29N63Pd36Ta18", "electron_barrier_eV": 1.22, "hole_barrier_eV": 2.97, "interface_energy_J_per_m2": 1.98, "rough_electron_barrier_at_the_opposite_face_eV": 1.95, "k_mesh": [4, 4, 1], "largest_force_eV_per_angstrom": 0.153, "relaxation_settled": true, "thickest_mixed_layer_angstrom": 0.4, "contact_atoms": 54, "contact_atoms_over_3.6_angstrom_from_the_semiconductors": 36, "structure_from_the_learned_potential": {"lattice_angstrom": [[6.291, 5.448, 0.0], [-7.864, 2.724, 0.0], [4.097, 0.985, 37.292]], "species": ["Pd", "Ta", "Ta", "Pd", "Pd", "Ta", "Pd", "Pd", "Pd", "Pd", "Pd", "Pd", "Pd", "Ta", "Ta", "Pd", "Ta", "Pd", "Ga", "N", "N", "N", "Al", "Al", "Al", "Al", "Al", "N", "N", "N", "N", "Al", "Ga", "Ga", "Ga", "N", "Ga", "N", "N", "N", "N", "N", "N", "Ga", "Ga", "Ga", "Al", "Al", "Al", "Al", "Al", "Al", "Al", "N", "N", "N", "N", "N", "N", "N", "Ga", "Ga", "Ga", "Ga", "Ga", "Ga", "Ga", "N", "N", "N", "N", "N", "N", "N", "Al", "Al", "Al", "Al", "Al", "Al", "Al", "N", "N", "N", "N", "N", "N", "N", "Ga", "Ga", "Ga", "Ga", "Ga", "Ga", "Ga", "N", "N", "N", "N", "N", "N", "N", "Al", "Al", "Al", "Al", "Al", "Al", "Al", "N", "N", "N", "N", "N", "N", "N", "Ga", "Ga", "Ga", "Ga", "Ga", "Ga", "Ga", "N", "N", "N", "N", "N", "N", "N", "Al", "Al", "Al", "Al", "Al", "Al", "N", "N", "N", "N", "N", "N", "N", "Ta", "Ta", "Ta", "Pd", "Pd", "Pd", "Pd", "Pd", "Pd", "Pd", "Pd", "Pd", "Pd", "Ta", "Pd", "Pd", "Ta", "Ta", "Ta", "Ta", "Ta", "Pd", "Pd", "Pd", "Pd", "Pd", "Pd", "Ta", "Ta", "Ta", "Pd", "Pd", "Pd", "Pd", "Pd", "Pd"], "cartesian_positions_angstrom": [[-2.023, 0.897, -15.494], [2.139, 4.432, -15.438], [-2.535, 3.566, -15.333], [-4.674, 1.74, -15.368], [0.029, 2.664, -15.392], [-7.263, 2.64, -15.279], [-3.134, 6.302, -15.29], [-5.192, 4.469, -15.255], [-0.477, 5.397, -15.208], [3.239, 5.396, -13.171], [-3.571, 2.697, -12.892], [1.052, 3.617, -12.944], [-1.994, 7.182, -12.88], [-0.998, 1.706, -13.15], [0.712, 6.359, -13.045], [-6.247, 3.585, -12.711], [-4.228, 5.456, -13.053], [-1.523, 4.511, -12.585], [3.149, 5.443, -10.703], [-1.525, 0.963, -10.023], [1.499, 6.361, -10.035], [3.178, 3.563, -10.018], [-4.722, 2.77, -10.523], [-7.815, 2.713, -10.523], [1.545, 2.701, -10.532], [-1.605, 2.822, -10.483], [-0.084, 5.373, -10.458], [-6.286, 3.637, -9.875], [-1.559, 6.384, -9.814], [-3.167, 3.624, -9.815], [0.012, 3.605, -9.833], [-3.03, 5.411, -10.447], [-6.289, 3.633, -7.906], [0.006, 3.62, -7.876], [-3.154, 3.625, -7.868], [-3.155, 5.454, -7.267], [-1.57, 6.367, -7.862], [3.147, 5.448, -7.352], [-1.574, 2.71, -7.268], [0.012, 5.447, -7.272], [-7.876, 2.745, -7.274], [-4.729, 2.698, -7.277], [1.597, 2.726, -7.276], [-1.568, 0.919, -7.985], [3.154, 3.622, -7.979], [1.562, 6.35, -7.98], [-4.722, 2.713, -5.373], [-3.15, 5.452, -5.368], [-1.573, 2.715, -5.369], [0.009, 5.448, -5.369], [-0.006, 0.009, -5.372], [1.584, 2.726, -5.372], [3.147, 5.447, -5.409], [-6.291, 3.631, -4.814], [3.147, 3.64, -4.816], [-3.149, 3.63, -4.817], [-1.57, 6.357, -4.818], [-1.581, 0.902, -4.815], [0.002, 3.627, -4.816], [1.581, 6.348, -4.817], [-6.291, 3.632, -2.846], [3.145, 3.632, -2.846], [-3.145, 3.632, -2.846], [-1.573, 6.356, -2.846], [-1.573, 0.908, -2.846], [0.0, 3.632, -2.846], [1.573, 6.356, -2.846], [-4.718, 2.724, -2.178], [-3.145, 5.448, -2.178], [-1.573, 2.724, -2.178], [0.0, 5.448, -2.178], [0.0, 0.0, -2.178], [1.573, 2.724, -2.178], [3.145, 5.448, -2.178], [-4.718, 2.724, -0.286], [-3.145, 5.448, -0.286], [-1.573, 2.724, -0.286], [0.0, 5.448, -0.286], [0.0, 0.0, -0.286], [1.573, 2.724, -0.286], [3.145, 5.448, -0.286], [-6.291, 3.632, 0.286], [3.145, 3.632, 0.286], [-3.145, 3.632, 0.286], [-1.573, 6.356, 0.286], [-1.573, 0.908, 0.286], [0.0, 3.632, 0.286], [1.573, 6.356, 0.286], [-6.291, 3.632, 2.252], [3.145, 3.632, 2.252], [-3.145, 3.632, 2.252], [-1.573, 6.356, 2.252], [-1.573, 0.908, 2.252], [0.0, 3.632, 2.252], [1.573, 6.356, 2.252], [-4.718, 2.724, 2.919], [-3.145, 5.448, 2.919], [-1.573, 2.724, 2.919], [0.0, 5.448, 2.919], [0.0, 0.0, 2.919], [1.573, 2.724, 2.919], [3.145, 5.448, 2.919], [-4.716, 2.729, 4.808], [-3.141, 5.445, 4.808], [-1.576, 2.724, 4.808], [-0.008, 5.45, 4.808], [0.001, 0.0, 4.826], [1.577, 2.716, 4.809], [3.152, 5.455, 4.809], [-6.275, 3.63, 5.386], [3.15, 3.633, 5.381], [-3.145, 3.631, 5.417], [-1.581, 6.343, 5.389], [-1.579, 0.923, 5.385], [-0.0, 3.629, 5.382], [1.569, 6.357, 5.38], [1.567, 6.361, 7.32], [3.151, 3.633, 7.322], [-0.002, 3.631, 7.324], [-1.522, 0.915, 7.358], [-6.313, 3.588, 7.36], [-1.6, 6.398, 7.365], [-3.143, 3.632, 7.382], [-1.575, 8.174, 7.968], [3.148, 5.464, 7.971], [1.58, 2.716, 7.974], [-0.012, 5.447, 7.988], [-4.708, 2.7, 8.065], [-3.171, 5.451, 8.071], [-1.556, 2.747, 8.074], [3.196, 5.479, 9.807], [1.574, 2.66, 9.813], [-0.05, 5.479, 9.832], [-4.723, 2.652, 9.94], [-3.203, 5.491, 9.949], [-1.5, 2.756, 9.954], [-6.26, 3.623, 10.464], [3.027, 3.717, 10.494], [-1.59, 6.335, 10.484], [-1.58, 0.932, 10.482], [1.569, 6.22, 10.522], [0.131, 3.691, 10.516], [-3.147, 3.63, 10.513], [-7.843, 2.726, 11.144], [1.572, 4.505, 12.061], [-3.138, 3.614, 12.533], [-2.393, 0.913, 12.572], [-5.835, 4.396, 12.621], [1.189, 7.106, 12.65], [-0.558, 2.935, 12.623], [3.987, 3.555, 12.623], [-1.194, 5.694, 12.663], [2.754, 5.187, 14.704], [0.813, 3.34, 14.866], [-2.433, 7.034, 14.824], [-1.865, 4.241, 14.902], [-1.338, 1.581, 14.839], [-3.92, 2.478, 14.94], [-6.6, 3.267, 14.913], [0.167, 6.084, 14.907], [-4.564, 5.229, 14.904], [-1.547, 8.095, 17.192], [1.61, 4.49, 17.218], [-3.099, 3.548, 17.273], [-5.782, 4.556, 17.214], [3.661, 6.347, 17.169], [-1.054, 5.457, 17.284], [-3.713, 6.335, 17.185], [-0.568, 2.702, 17.22], [1.01, 7.24, 17.288], [-1.427, 1.592, 19.579], [0.165, 6.117, 19.628], [-4.54, 5.236, 19.534], [0.767, 3.367, 19.582], [-3.957, 2.459, 19.667], [-2.387, 6.982, 19.542], [2.83, 5.169, 19.614], [-1.896, 4.236, 19.665], [-6.618, 3.31, 19.533]]}, "structure_relaxed_in_r2scan": {"lattice_angstrom": [[6.291, 5.448, 0.0], [-7.864, 2.724, 0.0], [4.08, 1.082, 37.367]], "species": ["Pd", "Ta", "Ta", "Pd", "Pd", "Ta", "Pd", "Pd", "Pd", "Pd", "Pd", "Pd", "Pd", "Ta", "Ta", "Pd", "Ta", "Pd", "Ga", "N", "N", "N", "Al", "Al", "Al", "Al", "Al", "N", "N", "N", "N", "Al", "Ga", "Ga", "Ga", "N", "Ga", "N", "N", "N", "N", "N", "N", "Ga", "Ga", "Ga", "Al", "Al", "Al", "Al", "Al", "Al", "Al", "N", "N", "N", "N", "N", "N", "N", "Ga", "Ga", "Ga", "Ga", "Ga", "Ga", "Ga", "N", "N", "N", "N", "N", "N", "N", "Al", "Al", "Al", "Al", "Al", "Al", "Al", "N", "N", "N", "N", "N", "N", "N", "Ga", "Ga", "Ga", "Ga", "Ga", "Ga", "Ga", "N", "N", "N", "N", "N", "N", "N", "Al", "Al", "Al", "Al", "Al", "Al", "Al", "N", "N", "N", "N", "N", "N", "N", "Ga", "Ga", "Ga", "Ga", "Ga", "Ga", "Ga", "N", "N", "N", "N", "N", "N", "N", "Al", "Al", "Al", "Al", "Al", "Al", "N", "N", "N", "N", "N", "N", "N", "Ta", "Ta", "Ta", "Pd", "Pd", "Pd", "Pd", "Pd", "Pd", "Pd", "Pd", "Pd", "Pd", "Ta", "Pd", "Pd", "Ta", "Ta", "Ta", "Ta", "Ta", "Pd", "Pd", "Pd", "Pd", "Pd", "Pd", "Ta", "Ta", "Ta", "Pd", "Pd", "Pd", "Pd", "Pd", "Pd"], "cartesian_positions_angstrom": [[-1.922, 0.689, -15.489], [2.196, 4.292, -15.426], [-2.475, 3.409, -15.344], [-4.594, 1.554, -15.396], [0.115, 2.485, -15.415], [-7.208, 2.496, -15.296], [-3.044, 6.104, -15.294], [-5.088, 4.293, -15.302], [-0.401, 5.231, -15.215], [3.164, 5.408, -13.177], [-3.628, 2.698, -12.979], [1.019, 3.602, -13.012], [-2.069, 7.195, -12.93], [-1.046, 1.72, -13.171], [0.613, 6.324, -13.043], [-6.307, 3.57, -12.834], [-4.258, 5.428, -13.072], [-1.57, 4.508, -12.604], [3.148, 5.45, -10.703], [-1.524, 0.96, -10.005], [1.502, 6.371, -10.006], [3.163, 3.568, -10.002], [-4.719, 2.777, -10.544], [-7.816, 2.709, -10.538], [1.532, 2.701, -10.547], [-1.596, 2.825, -10.5], [-0.083, 5.37, -10.453], [-6.288, 3.637, -9.879], [-1.561, 6.385, -9.814], [-3.165, 3.632, -9.828], [0.011, 3.606, -9.823], [-3.038, 5.427, -10.471], [-6.291, 3.635, -7.932], [0.007, 3.621, -7.893], [-3.155, 3.628, -7.898], [-3.156, 5.455, -7.261], [-1.573, 6.373, -7.886], [3.146, 5.449, -7.346], [-1.576, 2.713, -7.259], [0.01, 5.451, -7.262], [-7.877, 2.75, -7.264], [-4.73, 2.703, -7.269], [1.597, 2.726, -7.265], [-1.566, 0.924, -8.001], [3.151, 3.62, -7.998], [1.558, 6.356, -7.996], [-4.722, 2.716, -5.381], [-3.153, 5.453, -5.376], [-1.574, 2.716, -5.375], [0.007, 5.452, -5.376], [-0.006, 0.01, -5.378], [1.581, 2.726, -5.379], [3.146, 5.448, -5.42], [-6.289, 3.633, -4.8], [3.144, 3.643, -4.804], [-3.147, 3.633, -4.803], [-1.572, 6.358, -4.804], [-1.582, 0.903, -4.803], [0.0, 3.632, -4.803], [1.582, 6.352, -4.804], [-6.291, 3.632, -2.846], [3.145, 3.632, -2.846], [-3.145, 3.632, -2.846], [-1.573, 6.356, -2.846], [-1.573, 0.908, -2.846], [0.0, 3.632, -2.846], [1.573, 6.356, -2.846], [-4.718, 2.724, -2.178], [-3.145, 5.448, -2.178], [-1.573, 2.724, -2.178], [0.0, 5.448, -2.178], [0.0, 0.0, -2.178], [1.573, 2.724, -2.178], [3.145, 5.448, -2.178], [-4.718, 2.724, -0.286], [-3.145, 5.448, -0.286], [-1.573, 2.724, -0.286], [0.0, 5.448, -0.286], [0.0, 0.0, -0.286], [1.573, 2.724, -0.286], [3.145, 5.448, -0.286], [-6.291, 3.632, 0.286], [3.145, 3.632, 0.286], [-3.145, 3.632, 0.286], [-1.573, 6.356, 0.286], [-1.573, 0.908, 0.286], [0.0, 3.632, 0.286], [1.573, 6.356, 0.286], [-6.291, 3.632, 2.252], [3.145, 3.632, 2.252], [-3.145, 3.632, 2.252], [-1.573, 6.356, 2.252], [-1.573, 0.908, 2.252], [0.0, 3.632, 2.252], [1.573, 6.356, 2.252], [-4.718, 2.724, 2.919], [-3.145, 5.448, 2.919], [-1.573, 2.724, 2.919], [0.0, 5.448, 2.919], [0.0, 0.0, 2.919], [1.573, 2.724, 2.919], [3.145, 5.448, 2.919], [-4.713, 2.722, 4.808], [-3.149, 5.447, 4.808], [-1.571, 2.727, 4.807], [-0.004, 5.454, 4.809], [0.0, -0.002, 4.811], [1.571, 2.719, 4.81], [3.152, 5.449, 4.812], [-6.289, 3.619, 5.391], [3.146, 3.631, 5.37], [-3.142, 3.633, 5.396], [-1.584, 6.358, 5.404], [-1.561, 0.915, 5.399], [-0.002, 3.637, 5.37], [1.573, 6.356, 5.37], [1.565, 6.357, 7.322], [3.152, 3.631, 7.322], [-0.001, 3.634, 7.321], [-1.572, 0.942, 7.361], [-6.257, 3.617, 7.352], [-1.598, 6.33, 7.37], [-3.144, 3.633, 7.367], [-1.565, 8.169, 8.07], [3.146, 5.455, 7.942], [1.574, 2.719, 7.944], [-0.004, 5.444, 7.977], [-4.697, 2.7, 8.035], [-3.176, 5.441, 8.052], [-1.558, 2.755, 8.043], [3.105, 5.472, 9.819], [1.607, 2.718, 9.817], [-0.004, 5.418, 9.871], [-4.688, 2.65, 9.954], [-3.239, 5.455, 9.98], [-1.513, 2.792, 9.963], [-6.204, 3.664, 10.376], [3.055, 3.72, 10.439], [-1.59, 6.254, 10.404], [-1.65, 0.96, 10.351], [1.544, 6.274, 10.45], [0.126, 3.647, 10.48], [-3.143, 3.623, 10.54], [-7.86, 2.713, 10.142], [1.606, 4.394, 12.231], [-3.115, 3.559, 12.578], [-2.252, 0.826, 12.527], [-5.831, 4.317, 12.65], [1.324, 6.988, 12.673], [-0.546, 2.906, 12.637], [4.029, 3.495, 12.685], [-1.162, 5.69, 12.684], [2.724, 5.243, 14.689], [0.771, 3.41, 14.879], [-2.465, 7.068, 14.911], [-1.917, 4.284, 14.951], [-1.373, 1.585, 14.819], [-3.994, 2.538, 14.981], [-6.681, 3.341, 14.967], [0.134, 6.157, 14.892], [-4.598, 5.231, 14.892], [-1.483, 8.01, 17.225], [1.684, 4.398, 17.207], [-3.029, 3.467, 17.29], [-5.665, 4.427, 17.282], [3.754, 6.232, 17.178], [-0.948, 5.335, 17.342], [-3.612, 6.201, 17.251], [-0.472, 2.575, 17.256], [1.117, 7.093, 17.351], [-1.441, 1.613, 19.61], [0.154, 6.145, 19.67], [-4.558, 5.255, 19.577], [0.741, 3.433, 19.625], [-4.0, 2.518, 19.719], [-2.413, 7.023, 19.598], [2.793, 5.224, 19.645], [-1.941, 4.274, 19.715], [-6.687, 3.378, 19.587]]}}, {"contact_face": "(013)", "contact_strains_percent": [1.1, -3.7], "area_angstrom2": 60.0, "formula": "Al33Ga29N63Pd37Ta17", "electron_barrier_eV": 2.56, "hole_barrier_eV": 1.63, "interface_energy_J_per_m2": 1.97, "rough_electron_barrier_at_the_opposite_face_eV": 1.16, "k_mesh": [4, 4, 1], "largest_force_eV_per_angstrom": 0.045, "relaxation_settled": true, "thickest_mixed_layer_angstrom": 2.5, "contact_atoms": 54, "contact_atoms_over_3.6_angstrom_from_the_semiconductors": 33, "structure_from_the_learned_potential": {"lattice_angstrom": [[6.291, 5.448, 0.0], [-7.864, 2.724, 0.0], [-0.509, -1.08, 36.898]], "species": ["Pd", "Ta", "Pd", "Ta", "Pd", "Ta", "Pd", "Pd", "Pd", "Ga", "Pd", "Ta", "Pd", "Pd", "Pd", "Pd", "Pd", "Ta", "Al", "Al", "Ta", "N", "N", "N", "N", "N", "Al", "N", "N", "Al", "Al", "Ga", "N", "Ga", "N", "N", "Ga", "N", "Ga", "N", "N", "N", "Ga", "Ga", "Ga", "Al", "Al", "Al", "Al", "Al", "Al", "Al", "N", "N", "N", "N", "N", "N", "N", "Ga", "Ga", "Ga", "Ga", "Ga", "Ga", "Ga", "N", "N", "N", "N", "N", "N", "N", "Al", "Al", "Al", "Al", "Al", "Al", "Al", "N", "N", "N", "N", "N", "N", "N", "Ga", "Ga", "Ga", "Ga", "Ga", "Ga", "Ga", "N", "N", "N", "N", "N", "N", "N", "Al", "Al", "Al", "Al", "Al", "Al", "Al", "N", "N", "N", "N", "N", "N", "N", "Ga", "Ga", "Ga", "Ga", "Ga", "Ga", "Ga", "N", "N", "N", "N", "N", "N", "N", "Al", "Al", "Al", "Al", "Al", "Al", "Al", "N", "N", "N", "N", "N", "N", "N", "Pd", "Pd", "Pd", "Ta", "Ta", "Pd", "Pd", "Pd", "Pd", "Pd", "Pd", "Ta", "Pd", "Ta", "Pd", "Ta", "Pd", "Pd", "Pd", "Pd", "Pd", "Ta", "Ta", "Ta", "Pd", "Pd", "Pd", "Pd", "Pd", "Pd", "Ta", "Ta", "Ta", "Pd", "Pd", "Pd"], "cartesian_positions_angstrom": [[-0.894, 6.103, -15.234], [4.297, 4.281, -15.294], [-0.354, 3.29, -15.204], [0.154, 0.583, -15.177], [-2.978, 4.298, -15.23], [2.255, 2.41, -15.155], [-5.065, 2.48, -15.181], [1.735, 5.145, -15.219], [-2.453, 1.539, -15.168], [-2.306, 5.754, -13.07], [0.135, 4.792, -12.965], [2.319, 6.608, -13.089], [-0.206, 7.558, -12.788], [0.561, 2.068, -12.788], [2.77, 3.84, -12.818], [4.852, 5.681, -12.846], [-4.14, 3.874, -12.762], [-1.673, 2.584, -10.933], [-7.797, 2.791, -10.674], [1.603, 2.692, -10.592], [-0.022, 5.489, -10.582], [1.624, 6.344, -9.922], [-3.114, 3.59, -9.903], [-1.545, 0.934, -9.882], [3.134, 3.619, -9.895], [-0.057, 3.601, -9.944], [-4.75, 2.741, -10.618], [-6.27, 3.644, -9.883], [-1.663, 6.383, -9.937], [3.216, 5.386, -10.621], [-3.256, 5.39, -10.59], [-6.285, 3.634, -7.935], [-4.711, 2.725, -7.288], [-0.014, 3.615, -7.906], [3.157, 5.445, -7.289], [-3.151, 5.438, -7.291], [-1.597, 6.367, -7.907], [-0.006, 5.45, -7.319], [3.14, 3.627, -7.925], [-1.569, 2.724, -7.261], [1.564, 2.728, -7.288], [-7.858, 2.725, -7.285], [-1.561, 0.919, -7.887], [1.591, 6.359, -7.886], [-3.129, 3.618, -7.911], [-4.717, 2.726, -5.372], [-3.146, 5.445, -5.372], [-1.571, 2.725, -5.355], [-0.001, 5.448, -5.379], [0.005, 0.001, -5.37], [1.573, 2.725, -5.374], [3.15, 5.444, -5.369], [-6.289, 3.632, -4.823], [3.146, 3.63, -4.824], [-3.146, 3.631, -4.82], [-1.572, 6.354, -4.829], [-1.571, 0.905, -4.822], [0.001, 3.636, -4.824], [1.572, 6.353, -4.832], [-6.291, 3.632, -2.846], [3.145, 3.632, -2.846], [-3.145, 3.632, -2.846], [-1.573, 6.356, -2.846], [-1.573, 0.908, -2.846], [0.0, 3.632, -2.846], [1.573, 6.356, -2.846], [-4.718, 2.724, -2.178], [-3.145, 5.448, -2.178], [-1.573, 2.724, -2.178], [0.0, 5.448, -2.178], [0.0, 0.0, -2.178], [1.573, 2.724, -2.178], [3.145, 5.448, -2.178], [-4.718, 2.724, -0.286], [-3.145, 5.448, -0.286], [-1.573, 2.724, -0.286], [0.0, 5.448, -0.286], [0.0, 0.0, -0.286], [1.573, 2.724, -0.286], [3.145, 5.448, -0.286], [-6.291, 3.632, 0.286], [3.145, 3.632, 0.286], [-3.145, 3.632, 0.286], [-1.573, 6.356, 0.286], [-1.573, 0.908, 0.286], [0.0, 3.632, 0.286], [1.573, 6.356, 0.286], [-6.291, 3.632, 2.252], [3.145, 3.632, 2.252], [-3.145, 3.632, 2.252], [-1.573, 6.356, 2.252], [-1.573, 0.908, 2.252], [0.0, 3.632, 2.252], [1.573, 6.356, 2.252], [-4.718, 2.724, 2.919], [-3.145, 5.448, 2.919], [-1.573, 2.724, 2.919], [0.0, 5.448, 2.919], [0.0, 0.0, 2.919], [1.573, 2.724, 2.919], [3.145, 5.448, 2.919], [-4.716, 2.726, 4.815], [-3.144, 5.447, 4.811], [-1.571, 2.728, 4.812], [-0.0, 5.448, 4.814], [0.003, -0.002, 4.813], [1.573, 2.722, 4.812], [3.144, 5.45, 4.81], [-6.29, 3.631, 5.39], [3.145, 3.632, 5.382], [-3.143, 3.634, 5.392], [-1.575, 6.352, 5.394], [-1.572, 0.91, 5.376], [0.002, 3.632, 5.394], [1.57, 6.355, 5.388], [-1.562, 0.916, 7.326], [3.144, 3.627, 7.336], [1.562, 6.363, 7.35], [-1.584, 6.346, 7.362], [0.007, 3.635, 7.358], [-6.283, 3.628, 7.355], [-3.147, 3.636, 7.358], [6.285, 5.447, 7.996], [-4.71, 2.723, 8.011], [3.156, 5.451, 7.983], [1.582, 2.724, 8.018], [-1.569, 2.722, 8.012], [-0.004, 5.448, 8.034], [-3.168, 5.452, 8.034], [3.14, 5.506, 9.84], [-1.536, 8.137, 9.884], [-1.56, 2.761, 9.903], [-4.703, 2.724, 9.927], [1.545, 2.688, 9.915], [-0.006, 5.45, 9.947], [-3.163, 5.446, 9.942], [-6.282, 3.596, 10.409], [1.594, 6.358, 10.432], [-1.613, 6.346, 10.444], [-3.132, 3.638, 10.453], [0.015, 3.616, 10.456], [-1.55, 0.908, 10.493], [3.088, 3.712, 10.536], [2.214, 6.927, 12.504], [-2.448, 6.349, 12.529], [-6.736, 2.775, 12.505], [2.751, 4.202, 12.494], [-1.439, 0.858, 12.509], [0.544, 2.747, 12.532], [-2.098, 3.501, 12.558], [-4.594, 4.359, 12.615], [0.087, 5.359, 12.675], [3.295, 5.918, 14.782], [-4.007, 5.925, 14.797], [0.657, 6.874, 14.823], [-1.924, 7.758, 14.827], [-3.539, 3.178, 14.815], [-0.934, 2.328, 14.822], [-1.447, 5.031, 14.86], [-6.142, 4.139, 14.873], [1.196, 4.141, 14.864], [-3.001, 4.713, 17.107], [-5.094, 2.899, 17.118], [-0.898, 6.539, 17.113], [0.148, 1.084, 17.113], [4.344, 4.709, 17.1], [2.248, 2.903, 17.122], [1.732, 5.625, 17.116], [-0.369, 3.804, 17.147], [-2.456, 1.981, 17.112], [2.778, 4.414, 19.388], [0.691, 2.574, 19.404], [-1.406, 0.762, 19.398], [-1.918, 3.474, 19.408], [-4.025, 1.672, 19.398], [0.171, 5.318, 19.401], [-6.648, 2.583, 19.433], [-2.451, 6.209, 19.397], [-4.554, 4.389, 19.407]]}, "structure_relaxed_in_r2scan": {"lattice_angstrom": [[6.291, 5.448, 0.0], [-7.864, 2.724, 0.0], [-0.466, -1.135, 36.883]], "species": ["Pd", "Ta", "Pd", "Ta", "Pd", "Ta", "Pd", "Pd", "Pd", "Ga", "Pd", "Ta", "Pd", "Pd", "Pd", "Pd", "Pd", "Ta", "Al", "Al", "Ta", "N", "N", "N", "N", "N", "Al", "N", "N", "Al", "Al", "Ga", "N", "Ga", "N", "N", "Ga", "N", "Ga", "N", "N", "N", "Ga", "Ga", "Ga", "Al", "Al", "Al", "Al", "Al", "Al", "Al", "N", "N", "N", "N", "N", "N", "N", "Ga", "Ga", "Ga", "Ga", "Ga", "Ga", "Ga", "N", "N", "N", "N", "N", "N", "N", "Al", "Al", "Al", "Al", "Al", "Al", "Al", "N", "N", "N", "N", "N", "N", "N", "Ga", "Ga", "Ga", "Ga", "Ga", "Ga", "Ga", "N", "N", "N", "N", "N", "N", "N", "Al", "Al", "Al", "Al", "Al", "Al", "Al", "N", "N", "N", "N", "N", "N", "N", "Ga", "Ga", "Ga", "Ga", "Ga", "Ga", "Ga", "N", "N", "N", "N", "N", "N", "N", "Al", "Al", "Al", "Al", "Al", "Al", "Al", "N", "N", "N", "N", "N", "N", "N", "Pd", "Pd", "Pd", "Ta", "Ta", "Pd", "Pd", "Pd", "Pd", "Pd", "Pd", "Ta", "Pd", "Ta", "Pd", "Ta", "Pd", "Pd", "Pd", "Pd", "Pd", "Ta", "Ta", "Ta", "Pd", "Pd", "Pd", "Pd", "Pd", "Pd", "Ta", "Ta", "Ta", "Pd", "Pd", "Pd"], "cartesian_positions_angstrom": [[-0.984, 6.134, -15.206], [4.226, 4.34, -15.25], [-0.413, 3.342, -15.181], [0.092, 0.639, -15.14], [-3.086, 4.335, -15.222], [2.179, 2.445, -15.218], [-5.137, 2.483, -15.18], [1.652, 5.187, -15.202], [-2.502, 1.601, -15.059], [-2.42, 5.659, -13.064], [0.017, 4.802, -12.938], [2.23, 6.603, -13.035], [-0.306, 7.572, -12.806], [0.421, 2.106, -12.755], [2.651, 3.863, -12.885], [4.78, 5.64, -12.856], [-4.298, 3.863, -12.792], [-1.767, 2.472, -11.152], [-7.804, 2.809, -10.671], [1.562, 2.66, -10.591], [-0.05, 5.44, -10.559], [1.593, 6.336, -9.906], [-3.11, 3.594, -9.906], [-1.574, 0.924, -9.912], [3.12, 3.599, -9.907], [-0.01, 3.613, -9.894], [-4.722, 2.75, -10.582], [-6.266, 3.615, -9.858], [-1.669, 6.392, -9.922], [3.174, 5.376, -10.608], [-3.244, 5.375, -10.566], [-6.278, 3.631, -7.934], [-4.697, 2.724, -7.279], [-0.01, 3.616, -7.924], [3.162, 5.444, -7.294], [-3.15, 5.436, -7.284], [-1.598, 6.371, -7.918], [-0.009, 5.453, -7.289], [3.138, 3.62, -7.951], [-1.566, 2.719, -7.259], [1.569, 2.727, -7.271], [-7.864, 2.73, -7.278], [-1.558, 0.927, -7.939], [1.585, 6.357, -7.9], [-3.114, 3.618, -7.958], [-4.711, 2.725, -5.38], [-3.146, 5.444, -5.382], [-1.57, 2.724, -5.368], [-0.001, 5.449, -5.378], [0.002, 0.002, -5.378], [1.575, 2.725, -5.378], [3.154, 5.444, -5.384], [-6.287, 3.631, -4.814], [3.148, 3.632, -4.814], [-3.143, 3.632, -4.808], [-1.574, 6.356, -4.816], [-1.571, 0.907, -4.81], [0.003, 3.635, -4.81], [1.577, 6.353, -4.82], [-6.291, 3.632, -2.846], [3.145, 3.632, -2.846], [-3.145, 3.632, -2.846], [-1.573, 6.356, -2.846], [-1.573, 0.908, -2.846], [0.0, 3.632, -2.846], [1.573, 6.356, -2.846], [-4.718, 2.724, -2.178], [-3.145, 5.448, -2.178], [-1.573, 2.724, -2.178], [0.0, 5.448, -2.178], [0.0, 0.0, -2.178], [1.573, 2.724, -2.178], [3.145, 5.448, -2.178], [-4.718, 2.724, -0.286], [-3.145, 5.448, -0.286], [-1.573, 2.724, -0.286], [0.0, 5.448, -0.286], [0.0, 0.0, -0.286], [1.573, 2.724, -0.286], [3.145, 5.448, -0.286], [-6.291, 3.632, 0.286], [3.145, 3.632, 0.286], [-3.145, 3.632, 0.286], [-1.573, 6.356, 0.286], [-1.573, 0.908, 0.286], [0.0, 3.632, 0.286], [1.573, 6.356, 0.286], [-6.291, 3.632, 2.252], [3.145, 3.632, 2.252], [-3.145, 3.632, 2.252], [-1.573, 6.356, 2.252], [-1.573, 0.908, 2.252], [0.0, 3.632, 2.252], [1.573, 6.356, 2.252], [-4.718, 2.724, 2.919], [-3.145, 5.448, 2.919], [-1.573, 2.724, 2.919], [0.0, 5.448, 2.919], [0.0, 0.0, 2.919], [1.573, 2.724, 2.919], [3.145, 5.448, 2.919], [-4.716, 2.726, 4.821], [-3.144, 5.446, 4.816], [-1.57, 2.729, 4.818], [-0.001, 5.448, 4.82], [0.003, -0.002, 4.818], [1.574, 2.723, 4.818], [3.144, 5.45, 4.815], [-6.29, 3.632, 5.383], [3.148, 3.634, 5.377], [-3.142, 3.634, 5.387], [-1.576, 6.354, 5.388], [-1.572, 0.91, 5.37], [0.005, 3.633, 5.387], [1.572, 6.356, 5.384], [-1.563, 0.914, 7.326], [3.149, 3.628, 7.339], [1.566, 6.362, 7.355], [-1.583, 6.347, 7.363], [0.011, 3.636, 7.361], [-6.282, 3.631, 7.355], [-3.145, 3.637, 7.363], [6.285, 5.448, 7.985], [-4.712, 2.725, 7.999], [3.16, 5.449, 7.982], [1.588, 2.725, 8.007], [-1.566, 2.718, 7.997], [-0.003, 5.451, 8.018], [-3.164, 5.453, 8.031], [3.135, 5.501, 9.85], [-1.538, 8.139, 9.877], [-1.558, 2.762, 9.894], [-4.702, 2.726, 9.921], [1.545, 2.695, 9.911], [-0.003, 5.449, 9.935], [-3.158, 5.438, 9.951], [-6.286, 3.604, 10.397], [1.595, 6.364, 10.417], [-1.608, 6.352, 10.439], [-3.128, 3.629, 10.432], [0.016, 3.619, 10.427], [-1.546, 0.908, 10.486], [3.086, 3.706, 10.544], [2.205, 6.92, 12.508], [-2.467, 6.356, 12.534], [-6.749, 2.795, 12.464], [2.75, 4.175, 12.504], [-1.445, 0.88, 12.494], [0.499, 2.794, 12.515], [-2.153, 3.489, 12.546], [-4.602, 4.359, 12.632], [0.056, 5.397, 12.689], [3.297, 5.899, 14.79], [-4.038, 5.926, 14.82], [0.666, 6.831, 14.841], [-1.911, 7.774, 14.828], [-3.556, 3.176, 14.819], [-0.971, 2.331, 14.817], [-1.483, 5.038, 14.848], [-6.175, 4.128, 14.856], [1.186, 4.146, 14.869], [-3.025, 4.698, 17.111], [-5.129, 2.892, 17.125], [-0.921, 6.52, 17.117], [0.13, 1.077, 17.116], [4.336, 4.695, 17.123], [2.228, 2.901, 17.127], [1.724, 5.611, 17.122], [-0.39, 3.8, 17.137], [-2.468, 1.972, 17.115], [2.747, 4.411, 19.421], [0.644, 2.559, 19.404], [-1.461, 0.754, 19.428], [-1.95, 3.46, 19.407], [-4.063, 1.665, 19.387], [0.13, 5.297, 19.394], [-6.673, 2.565, 19.424], [-2.482, 6.198, 19.411], [-4.589, 4.388, 19.397]]}}, {"contact_face": "(011)", "contact_strains_percent": [-0.7, -3.1], "area_angstrom2": 51.4, "formula": "Al24Ga27N50Pd36Ta16", "electron_barrier_eV": 2.81, "hole_barrier_eV": 1.38, "interface_energy_J_per_m2": 1.39, "rough_electron_barrier_at_the_opposite_face_eV": 1.77, "k_mesh": [4, 4, 1], "largest_force_eV_per_angstrom": 0.065, "relaxation_settled": true, "thickest_mixed_layer_angstrom": 0.0, "contact_atoms": 52, "contact_atoms_over_3.6_angstrom_from_the_semiconductors": 31, "structure_from_the_learned_potential": {"lattice_angstrom": [[-6.291, 0.0, 0.0], [-1.573, -8.172, 0.0], [-0.65, 1.813, 37.411]], "species": ["Pd", "Pd", "Pd", "Pd", "Ta", "Ta", "Ta", "Ta", "Pd", "Pd", "Pd", "Pd", "N", "N", "Ga", "Ga", "Ga", "Ga", "Ga", "Ga", "N", "N", "N", "N", "N", "N", "Al", "Al", "Al", "Al", "Al", "Al", "N", "N", "N", "N", "N", "N", "Ga", "Ga", "Ga", "Ga", "Ga", "Ga", "N", "N", "N", "N", "N", "N", "Al", "Al", "Al", "Al", "Al", "Al", "N", "N", "N", "N", "N", "N", "Ga", "Ga", "Ga", "Ga", "Ga", "Ga", "N", "N", "N", "N", "N", "N", "Al", "Al", "Al", "Al", "Al", "Al", "N", "N", "N", "N", "N", "N", "Ga", "Ga", "Ga", "Ga", "Ga", "Ga", "N", "N", "N", "N", "N", "N", "Al", "Al", "Al", "Al", "Al", "Al", "N", "N", "N", "N", "N", "N", "Ga", "Ga", "Ga", "Pd", "Pd", "Pd", "Pd", "Pd", "Pd", "Pd", "Pd", "Ta", "Ta", "Ta", "Ta", "Pd", "Pd", "Pd", "Pd", "Pd", "Pd", "Pd", "Pd", "Ta", "Ta", "Ta", "Ta", "Pd", "Pd", "Pd", "Pd", "Pd", "Pd", "Pd", "Pd", "Ta", "Ta", "Ta", "Ta", "Pd", "Pd", "Pd", "Pd"], "cartesian_positions_angstrom": [[-2.468, -3.523, -12.57], [-0.507, -1.486, -12.563], [-4.409, -5.54, -12.544], [-6.405, -7.601, -12.549], [-3.931, -8.038, -11.38], [-6.247, -3.841, -11.335], [-4.318, -1.828, -11.366], [-1.938, -5.956, -11.146], [-5.654, -6.382, -10.208], [-1.84, -2.164, -10.178], [-3.857, -4.141, -10.194], [-5.92, -0.373, -10.1], [-1.186, -4.609, -9.899], [-3.061, -6.986, -9.898], [-3.16, -7.246, -7.937], [-1.532, -4.553, -7.928], [-6.307, -1.799, -7.997], [-3.154, -1.838, -8.027], [-6.304, -7.308, -7.948], [-4.725, -4.529, -7.905], [-1.606, -8.158, -7.259], [-3.138, -0.022, -7.308], [-1.561, -2.741, -7.29], [-4.736, -2.696, -7.29], [-3.124, -5.434, -7.284], [-6.275, -5.475, -7.262], [-6.284, -5.458, -5.36], [-4.722, -2.714, -5.379], [-3.143, -0.01, -5.389], [-3.138, -5.443, -5.372], [-1.569, -2.724, -5.379], [-0.006, 0.0, -5.361], [-1.566, -4.542, -4.816], [-6.294, -1.815, -4.813], [-6.288, -7.274, -4.816], [-4.715, -4.535, -4.821], [-3.143, -1.82, -4.822], [-3.153, -7.262, -4.82], [-1.573, -4.54, -2.846], [-6.291, -1.816, -2.846], [-6.291, -7.264, -2.846], [-4.718, -4.54, -2.846], [-3.145, -1.816, -2.846], [-3.145, -7.264, -2.846], [-6.291, -5.448, -2.178], [-4.718, -2.724, -2.178], [-3.145, 0.0, -2.178], [-3.145, -5.448, -2.178], [-1.573, -2.724, -2.178], [0.0, 0.0, -2.178], [-6.291, -5.448, -0.286], [-4.718, -2.724, -0.286], [-3.145, 0.0, -0.286], [-3.145, -5.448, -0.286], [-1.573, -2.724, -0.286], [0.0, 0.0, -0.286], [-1.573, -4.54, 0.286], [-6.291, -1.816, 0.286], [-6.291, -7.264, 0.286], [-4.718, -4.54, 0.286], [-3.145, -1.816, 0.286], [-3.145, -7.264, 0.286], [-1.573, -4.54, 2.252], [-6.291, -1.816, 2.252], [-6.291, -7.264, 2.252], [-4.718, -4.54, 2.252], [-3.145, -1.816, 2.252], [-3.145, -7.264, 2.252], [-6.291, -5.448, 2.919], [-4.718, -2.724, 2.919], [-3.145, 0.0, 2.919], [-3.145, -5.448, 2.919], [-1.573, -2.724, 2.919], [0.0, 0.0, 2.919], [-6.292, -5.446, 4.816], [-4.716, -2.727, 4.818], [-3.142, 0.003, 4.814], [-3.146, -5.447, 4.817], [-1.573, -2.728, 4.813], [0.003, 0.004, 4.815], [-1.576, -4.545, 5.398], [-6.292, -1.817, 5.369], [-6.287, -7.26, 5.386], [-4.721, -4.545, 5.4], [-3.142, -1.814, 5.379], [-3.143, -7.26, 5.388], [-3.13, -1.807, 7.339], [-6.299, -1.82, 7.322], [-3.138, -7.252, 7.353], [-6.279, -7.247, 7.353], [-4.732, -4.556, 7.374], [-1.582, -4.552, 7.374], [-4.715, -2.716, 7.962], [-7.852, -8.175, 7.97], [-1.57, -2.73, 7.996], [-4.707, -8.161, 8.006], [-6.306, -5.45, 8.069], [-3.16, -5.451, 8.06], [-4.74, -2.675, 9.824], [-6.21, -0.034, 9.846], [-4.721, -8.131, 9.9], [-1.537, -2.762, 9.899], [-3.129, -5.426, 9.978], [-6.36, -5.47, 10.014], [-3.138, -1.801, 10.376], [-6.29, -1.825, 10.432], [-6.274, -7.29, 10.503], [-4.754, -4.486, 10.452], [-3.092, -7.293, 10.473], [-1.612, -4.522, 10.554], [-2.931, -1.779, 12.252], [-2.519, -7.704, 12.254], [-4.954, -3.954, 12.267], [-0.406, -2.017, 12.75], [-2.343, -4.173, 12.824], [-6.36, -8.075, 12.834], [-4.418, -6.214, 13.07], [-4.279, -2.472, 14.19], [-2.291, -0.437, 14.233], [-6.259, -4.527, 14.252], [-1.874, -6.504, 14.286], [-6.078, -0.831, 15.28], [-1.734, -2.86, 15.294], [-3.711, -4.869, 15.349], [-5.698, -6.966, 15.373], [-3.216, -7.29, 16.567], [-1.241, -5.235, 16.598], [-5.569, -3.198, 16.572], [-3.614, -1.18, 16.551], [-5.042, -5.624, 17.737], [-3.077, -3.582, 17.735], [-1.118, -1.545, 17.715], [-7.018, -7.68, 17.724], [-4.93, -1.903, 18.927], [-4.537, -8.032, 18.918], [-2.567, -5.984, 18.939], [-6.891, -3.937, 18.939], [-0.488, -0.221, 20.107], [-6.381, -6.346, 20.114], [-4.41, -4.304, 20.118], [-2.446, -2.263, 20.107], [-3.891, -6.718, 21.3], [-1.918, -4.673, 21.323], [-6.246, -2.639, 21.303], [-4.285, -0.598, 21.276], [-3.755, -3.002, 22.485], [-1.802, -0.965, 22.477], [-1.425, -7.079, 22.484], [-5.732, -5.035, 22.505], [-5.604, -1.312, 23.65], [-5.236, -7.468, 23.634], [-3.251, -5.41, 23.708], [-1.263, -3.356, 23.719]]}, "structure_relaxed_in_r2scan": {"lattice_angstrom": [[-6.291, 0.0, 0.0], [-1.573, -8.172, 0.0], [-0.585, 1.831, 37.429]], "species": ["Pd", "Pd", "Pd", "Pd", "Ta", "Ta", "Ta", "Ta", "Pd", "Pd", "Pd", "Pd", "N", "N", "Ga", "Ga", "Ga", "Ga", "Ga", "Ga", "N", "N", "N", "N", "N", "N", "Al", "Al", "Al", "Al", "Al", "Al", "N", "N", "N", "N", "N", "N", "Ga", "Ga", "Ga", "Ga", "Ga", "Ga", "N", "N", "N", "N", "N", "N", "Al", "Al", "Al", "Al", "Al", "Al", "N", "N", "N", "N", "N", "N", "Ga", "Ga", "Ga", "Ga", "Ga", "Ga", "N", "N", "N", "N", "N", "N", "Al", "Al", "Al", "Al", "Al", "Al", "N", "N", "N", "N", "N", "N", "Ga", "Ga", "Ga", "Ga", "Ga", "Ga", "N", "N", "N", "N", "N", "N", "Al", "Al", "Al", "Al", "Al", "Al", "N", "N", "N", "N", "N", "N", "Ga", "Ga", "Ga", "Pd", "Pd", "Pd", "Pd", "Pd", "Pd", "Pd", "Pd", "Ta", "Ta", "Ta", "Ta", "Pd", "Pd", "Pd", "Pd", "Pd", "Pd", "Pd", "Pd", "Ta", "Ta", "Ta", "Ta", "Pd", "Pd", "Pd", "Pd", "Pd", "Pd", "Pd", "Pd", "Ta", "Ta", "Ta", "Ta", "Pd", "Pd", "Pd", "Pd"], "cartesian_positions_angstrom": [[-2.478, -3.536, -12.558], [-0.53, -1.493, -12.569], [-4.423, -5.554, -12.531], [-6.418, -7.619, -12.534], [-3.968, -8.066, -11.36], [-6.235, -3.834, -11.332], [-4.328, -1.856, -11.345], [-1.929, -5.972, -11.147], [-5.696, -6.387, -10.221], [-1.861, -2.19, -10.196], [-3.861, -4.189, -10.216], [-5.942, -0.416, -10.122], [-1.187, -4.585, -9.913], [-3.053, -7.024, -9.91], [-3.163, -7.238, -7.934], [-1.525, -4.544, -7.933], [-6.305, -1.788, -7.991], [-3.149, -1.845, -8.054], [-6.298, -7.311, -7.958], [-4.72, -4.511, -7.918], [-1.604, -8.146, -7.256], [-3.135, -0.026, -7.311], [-1.556, -2.739, -7.28], [-4.736, -2.686, -7.279], [-3.12, -5.426, -7.291], [-6.266, -5.47, -7.271], [-6.28, -5.454, -5.371], [-4.72, -2.708, -5.381], [-3.142, -0.01, -5.398], [-3.137, -5.438, -5.38], [-1.568, -2.721, -5.383], [-0.005, 0.005, -5.365], [-1.562, -4.54, -4.813], [-6.293, -1.808, -4.806], [-6.285, -7.269, -4.814], [-4.712, -4.531, -4.818], [-3.141, -1.816, -4.814], [-3.152, -7.256, -4.817], [-1.573, -4.54, -2.846], [-6.291, -1.816, -2.846], [-6.291, -7.264, -2.846], [-4.718, -4.54, -2.846], [-3.145, -1.816, -2.846], [-3.145, -7.264, -2.846], [-6.291, -5.448, -2.178], [-4.718, -2.724, -2.178], [-3.145, 0.0, -2.178], [-3.145, -5.448, -2.178], [-1.573, -2.724, -2.178], [0.0, 0.0, -2.178], [-6.291, -5.448, -0.286], [-4.718, -2.724, -0.286], [-3.145, 0.0, -0.286], [-3.145, -5.448, -0.286], [-1.573, -2.724, -0.286], [0.0, 0.0, -0.286], [-1.573, -4.54, 0.286], [-6.291, -1.816, 0.286], [-6.291, -7.264, 0.286], [-4.718, -4.54, 0.286], [-3.145, -1.816, 0.286], [-3.145, -7.264, 0.286], [-1.573, -4.54, 2.252], [-6.291, -1.816, 2.252], [-6.291, -7.264, 2.252], [-4.718, -4.54, 2.252], [-3.145, -1.816, 2.252], [-3.145, -7.264, 2.252], [-6.291, -5.448, 2.919], [-4.718, -2.724, 2.919], [-3.145, 0.0, 2.919], [-3.145, -5.448, 2.919], [-1.573, -2.724, 2.919], [0.0, 0.0, 2.919], [-6.295, -5.45, 4.816], [-4.719, -2.73, 4.817], [-3.145, 0.001, 4.814], [-3.15, -5.449, 4.816], [-1.576, -2.731, 4.813], [0.0, 0.001, 4.815], [-1.578, -4.547, 5.396], [-6.295, -1.819, 5.367], [-6.289, -7.262, 5.385], [-4.724, -4.547, 5.396], [-3.145, -1.814, 5.374], [-3.146, -7.262, 5.385], [-3.135, -1.814, 7.334], [-6.304, -1.827, 7.32], [-3.143, -7.26, 7.35], [-6.284, -7.256, 7.352], [-4.738, -4.562, 7.369], [-1.588, -4.559, 7.37], [-4.718, -2.722, 7.956], [-7.858, -8.183, 7.97], [-1.576, -2.736, 7.99], [-4.71, -8.171, 8.003], [-6.311, -5.458, 8.058], [-3.167, -5.46, 8.051], [-4.752, -2.684, 9.819], [-6.22, -0.05, 9.848], [-4.729, -8.144, 9.899], [-1.546, -2.773, 9.895], [-3.141, -5.433, 9.968], [-6.373, -5.486, 10.002], [-3.145, -1.811, 10.383], [-6.3, -1.839, 10.425], [-6.282, -7.306, 10.495], [-4.77, -4.494, 10.444], [-3.095, -7.299, 10.469], [-1.623, -4.533, 10.536], [-2.944, -1.791, 12.256], [-2.542, -7.665, 12.265], [-4.955, -3.984, 12.261], [-0.406, -1.997, 12.753], [-2.34, -4.175, 12.829], [-6.385, -8.022, 12.848], [-4.421, -6.193, 13.108], [-4.32, -2.448, 14.176], [-2.315, -0.425, 14.221], [-6.281, -4.495, 14.24], [-1.89, -6.481, 14.294], [-6.105, -0.799, 15.294], [-1.755, -2.846, 15.293], [-3.733, -4.836, 15.349], [-5.72, -6.938, 15.377], [-3.219, -7.282, 16.585], [-1.241, -5.227, 16.602], [-5.576, -3.196, 16.572], [-3.612, -1.173, 16.546], [-5.038, -5.614, 17.766], [-3.083, -3.582, 17.75], [-1.122, -1.544, 17.722], [-7.006, -7.671, 17.75], [-4.922, -1.907, 18.934], [-4.523, -8.033, 18.934], [-2.545, -5.979, 18.957], [-6.88, -3.931, 18.957], [-0.467, -0.22, 20.113], [-6.359, -6.343, 20.131], [-4.386, -4.3, 20.132], [-2.426, -2.26, 20.118], [-3.868, -6.717, 21.323], [-1.896, -4.662, 21.347], [-6.225, -2.632, 21.333], [-4.264, -0.596, 21.302], [-3.73, -2.996, 22.516], [-1.759, -0.95, 22.5], [-1.378, -7.064, 22.501], [-5.698, -5.03, 22.531], [-5.556, -1.303, 23.69], [-5.192, -7.453, 23.672], [-3.2, -5.403, 23.74], [-1.222, -3.349, 23.74]]}}], "notes_on_the_results": {"notes": ["in cell 2 one or more of the contact's atoms have at least four N neighbours, as in their nitride, which the mixed layer's thickness can miss; the barrier is that of this reacted interface", "in 2 of its 4 cells the two crystals have mixed, so the interface isn't abrupt: the barrier there is that of the mixed layer found, and not of the contact's own crystal and face, and the interface energy includes the heat of that reaction, as far as this thin cell and short search let it go", "the search could add or remove atoms at the chemical potentials given, as if from a reservoir, and the interface energy includes what that gained; had the two crystals been their only source, with pure elements left over or the alloy's proportions shifted, the same cells would give 1.94 J/m², or less if those elements reacted in turn"]}, "run_times": ["structure search with the learned potential PET-MAD, 8 runs (123 to 180 atoms): 679 to 1,037 s each on 16 vCPUs (AMD EPYC, Intel Xeon).", "r²SCAN relaxation in our DFT code, 4 runs (153 to 180 atoms): 214 to 770 s each on 16 vCPUs (AMD EPYC).", "r²SCAN single point in our DFT code (180 atoms): 1,476 s on 16 vCPUs (AMD EPYC).", "r²SCAN single point in our DFT code, 3 runs (153 to 179 atoms): 172 to 371 s each on 16 vCPUs (AMD EPYC)."]}